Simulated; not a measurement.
{"pair": "W–W", "atomic_numbers": [74, 74], "series": ["Short-range repulsion between W and another atom", "Short-range repulsion between two atoms of one element"], "about": "The energy of two neutral atoms as they're pushed together, over that of the separate atoms in the same method. It sets how an ion scatters and slows in plasma etching, sputtering and implantation. Each value is that of the lowest electronic state found with the nuclei at rest. A real collision can be too fast to stay in that state, and can eject electrons, and in a solid the neighbours change the last few eV.", "method": "All-electron calculations in PySCF, spin-unrestricted, with scalar relativity (spin-free X2C), Gaussian nuclei, density fitting and no spin–orbit coupling. The basis is Dyall's uncontracted all-electron triple-zeta one, to which we added even-tempered diffuse functions, and d and f functions in its gaps. It has no counterpoise correction. Of the functionals, r²SCAN is the main one, and only ωB97M-V has a term for dispersion.", "search": "At each distance r²SCAN searched the spins and the numbers of filled σ, π, δ and φ orbitals, in the like double-zeta basis, with real orbitals and the symmetry C2v. It moved one electron at a time, tried the neighbouring distances' configurations and orbitals, and tried opposite spins on the two atoms. The other methods ranked up to twelve of its configurations within 2 eV of its lowest, in that basis. Its own lowest few and each of theirs were then run in the triple-zeta basis, where each method gives its lowest. They all start from r²SCAN's orbitals, so they can miss a state that it puts higher or lacks, as where Hartree–Fock would part the two spins further, or slide into another of the same symmetry. No solution's stability was tested, so one may be a saddle point, and too high. For each free atom, up to eight within 2 eV were run in every method. A d-block atom was also run from every high-spin filling of its s and d orbitals, and of their hybrids. Under about 100 eV, Hartree–Fock then made a like search of its own for the pair, and gives the lower of its two results. MP2 and CCSD(T) weren't run on that search's states.", "formulas": "ZBL, Kr–C and Molière aren't calculations of this pair. They're the general screened Coulomb formulas that simulators of sputtering and implantation use, with the last two on Firsov's screening length, as in SDTrimSP's manual (Mutzke et al., report IPP 2019-02).", "numerical_checks": "A sample of 89 pairs was searched again, about twice as widely. Atoms with open d shells are the hardest to search, and there is one such atom in 39 of those pairs, and two in 14. Of the sample's 1845 distances, the second search was over 0.05 eV lower at 5 (at worst by 0.08 eV, for Mg–La at 2.2 Å, or 4% of its energy of 2.11 eV), and the first at 4 (at worst by 0.12 eV, for Br–Zr at 2 Å, or 7.1% of its energy of -1.67 eV). At 24 test geometries of 12 pairs, a much finer grid, exact integrals on the same density, and dropping fewer nearly dependent functions each moved r²SCAN's repulsion by at most 0.004 eV, and at most 0.7%.", "lab_check": "This sort of pair hasn't been checked against measurements, which we have only for pairs of noble gases. Pairs of noble gases missed our check against 26 curves of 14 pairs, which were fitted to the scattering of fast beams between 1954 and 1974, and mostly come from one review (Leonas, Sov. Phys. Usp. 15, 266 (1973)). At the middles of those curves, from 0.4 to 78 eV, r²SCAN's closest approach is off by a mean 5.4% (the mark was 5%, the signed mean is +3.7% and the worst 13%), CCSD(T)'s by 5.4% and the ZBL formula's by 9.7%. In its changes between pairs, of a mean 0.61 Å, r²SCAN is off by 21% (the mark was a third), with the right sign in 219 of the 222 over 0.1 Å.", "doubts": ["All the methods lack spin–orbit coupling, which is strong in W. In rough tests of six pairs with W, Pt, Pb or Bi (smeared r²SCAN without spin, in the double-zeta basis), it raised the repulsion by 8 to 48% at 2 to 5 eV, and moved it by up to 5% near 35 eV, and by at most 0.6% over 200 eV. So the last few eV are probably too low, and the free atom's spin needn't be the real one's."], "free_atoms_in_r²SCAN": {"W": {"spin": 6, "highest_filled_level_eV": -4.3}}, "energies_eV": [{"distance_Å": 0.45, "r²SCAN": 7239.5, "LDA": 7222.2, "PBE0": 7235.5, "ωB97M-V": 7238.3, "Hartree–Fock": 7245.8, "ZBL": 8542.5, "Kr–C": 7054.6, "Molière": 9032.5}, {"distance_Å": 0.5, "r²SCAN": 5085.8, "LDA": 5071.8, "PBE0": 5082.0, "ωB97M-V": 5084.2, "Hartree–Fock": 5087.2, "ZBL": 6122.0, "Kr–C": 4975.6, "Molière": 6551.9}, {"distance_Å": 0.6, "r²SCAN": 2571.2, "LDA": 2561.2, "PBE0": 2569.0, "ωB97M-V": 2569.9, "Hartree–Fock": 2571.9, "ZBL": 3315.0, "Kr–C": 2611.3, "Molière": 3556.6}, {"distance_Å": 0.7, "r²SCAN": 1382.1, "LDA": 1374.4, "PBE0": 1380.8, "ωB97M-V": 1381.3, "Hartree–Fock": 1383.8, "ZBL": 1892.9, "Kr–C": 1444.6, "Molière": 1988.5}, {"distance_Å": 0.8, "r²SCAN": 777.8, "LDA": 771.4, "PBE0": 777.0, "ωB97M-V": 777.2, "Hartree–Fock": 781.3, "ZBL": 1125.0, "Kr–C": 829.0, "Molière": 1135.4}, {"distance_Å": 0.9, "r²SCAN": 448.5, "LDA": 443.0, "PBE0": 448.2, "ωB97M-V": 448.2, "Hartree–Fock": 453.4, "ZBL": 690.6, "Kr–C": 488.3, "Molière": 658.6}, {"distance_Å": 1.0, "r²SCAN": 263.2, "LDA": 258.4, "PBE0": 263.1, "ωB97M-V": 263.0, "Hartree–Fock": 268.8, "ZBL": 435.8, "Kr–C": 293.0, "Molière": 386.8}, {"distance_Å": 1.1, "r²SCAN": 155.8, "LDA": 151.4, "PBE0": 155.8, "ωB97M-V": 155.6, "Hartree–Fock": 161.9, "ZBL": 281.8, "Kr–C": 178.3, "Molière": 229.5}, {"distance_Å": 1.2, "r²SCAN": 91.7, "LDA": 87.59, "PBE0": 91.72, "ωB97M-V": 91.58, "Hartree–Fock": 98.17, "ZBL": 186.3, "Kr–C": 109.7, "Molière": 137.3}, {"distance_Å": 1.3, "r²SCAN": 52.72, "LDA": 48.73, "PBE0": 52.76, "ωB97M-V": 52.64, "Hartree–Fock": 59.51, "ZBL": 125.6, "Kr–C": 68.02, "Molière": 82.71}, {"distance_Å": 1.4, "r²SCAN": 28.86, "LDA": 24.93, "PBE0": 28.94, "ωB97M-V": 28.87, "Hartree–Fock": 36.03, "ZBL": 86.19, "Kr–C": 42.48, "Molière": 50.13}, {"distance_Å": 1.5, "r²SCAN": 14.39, "LDA": 10.49, "PBE0": 14.53, "ωB97M-V": 14.54, "Hartree–Fock": 21.99, "ZBL": 60.11, "Kr–C": 26.68, "Molière": 30.53}, {"distance_Å": 1.6, "r²SCAN": 5.811, "LDA": 1.933, "PBE0": 6.021, "ωB97M-V": 6.146, "Hartree–Fock": 13.63, "ZBL": 42.52, "Kr–C": 16.83, "Molière": 18.68}, {"distance_Å": 1.8, "r²SCAN": -1.674, "LDA": -5.511, "PBE0": -1.327, "ωB97M-V": -0.972, "Hartree–Fock": 5.563, "ZBL": 22.04, "Kr–C": 6.781, "Molière": 7.073}, {"distance_Å": 2.0, "r²SCAN": -3.509, "LDA": -6.902, "PBE0": -3.214, "ωB97M-V": -2.842, "Hartree–Fock": 2.446, "ZBL": 11.86, "Kr–C": 2.767, "Molière": 2.711}], "closest_approach": {"about": "The turning point of a head-on collision with that energy in the centre-of-mass frame, by interpolating each method's energies.", "values": [{"energy_eV": 1, "distance_Å": {"r²SCAN": 1.696, "LDA": 1.616, "PBE0": 1.705, "ωB97M-V": 1.714, "ZBL": 2.876, "Kr–C": 2.23, "Molière": 2.21}, "formulas'_errors_in_%_of_r²SCAN's_distance": {"ZBL": 69.6, "Kr–C": 31.5, "Molière": 30.3}, "of_the_methods_but_Hartree–Fock": {"spread_in_%_of_r²SCAN's_distance": 5.8, "against_ZBL": "all stop the atoms closer together"}}, {"energy_eV": 3, "distance_Å": {"r²SCAN": 1.65, "LDA": 1.583, "PBE0": 1.656, "ωB97M-V": 1.66, "Hartree–Fock": 1.949, "ZBL": 2.475, "Kr–C": 1.982, "Molière": 1.979}, "formulas'_errors_in_%_of_r²SCAN's_distance": {"ZBL": 50.0, "Kr–C": 20.1, "Molière": 19.9}, "of_the_methods_but_Hartree–Fock": {"spread_in_%_of_r²SCAN's_distance": 4.7, "against_ZBL": "all stop the atoms closer together"}}, {"energy_eV": 10, "distance_Å": {"r²SCAN": 1.544, "LDA": 1.505, "PBE0": 1.546, "ωB97M-V": 1.547, "Hartree–Fock": 1.667, "ZBL": 2.057, "Kr–C": 1.714, "Molière": 1.728}, "formulas'_errors_in_%_of_r²SCAN's_distance": {"ZBL": 33.2, "Kr–C": 11.0, "Molière": 11.9}, "of_the_methods_but_Hartree–Fock": {"spread_in_%_of_r²SCAN's_distance": 2.7, "against_ZBL": "all stop the atoms closer together"}}, {"energy_eV": 30, "distance_Å": {"r²SCAN": 1.394, "LDA": 1.374, "PBE0": 1.394, "ωB97M-V": 1.394, "Hartree–Fock": 1.437, "ZBL": 1.705, "Kr–C": 1.475, "Molière": 1.504}, "formulas'_errors_in_%_of_r²SCAN's_distance": {"ZBL": 22.3, "Kr–C": 5.8, "Molière": 7.9}, "of_the_methods_but_Hartree–Fock": {"spread_in_%_of_r²SCAN's_distance": 1.5, "against_ZBL": "all stop the atoms closer together"}}, {"energy_eV": 100, "distance_Å": {"r²SCAN": 1.184, "LDA": 1.176, "PBE0": 1.184, "ωB97M-V": 1.184, "Hartree–Fock": 1.196, "ZBL": 1.36, "Kr–C": 1.219, "Molière": 1.262}, "formulas'_errors_in_%_of_r²SCAN's_distance": {"ZBL": 14.9, "Kr–C": 3.0, "Molière": 6.6}, "of_the_methods_but_Hartree–Fock": {"spread_in_%_of_r²SCAN's_distance": 0.6, "against_ZBL": "all stop the atoms closer together"}}, {"energy_eV": 300, "distance_Å": {"r²SCAN": 0.975, "LDA": 0.972, "PBE0": 0.975, "ωB97M-V": 0.975, "Hartree–Fock": 0.979, "ZBL": 1.085, "Kr–C": 0.995, "Molière": 1.048}, "formulas'_errors_in_%_of_r²SCAN's_distance": {"ZBL": 11.3, "Kr–C": 2.1, "Molière": 7.5}, "of_the_methods_but_Hartree–Fock": {"spread_in_%_of_r²SCAN's_distance": 0.3, "against_ZBL": "all stop the atoms closer together"}}, {"energy_eV": 1000, "distance_Å": {"r²SCAN": 0.756, "LDA": 0.754, "PBE0": 0.755, "ωB97M-V": 0.755, "Hartree–Fock": 0.756, "ZBL": 0.824, "Kr–C": 0.766, "Molière": 0.823}, "formulas'_errors_in_%_of_r²SCAN's_distance": {"ZBL": 9.0, "Kr–C": 1.3, "Molière": 8.9}, "of_the_methods_but_Hartree–Fock": {"spread_in_%_of_r²SCAN's_distance": 0.2, "against_ZBL": "all stop the atoms closer together"}}, {"energy_eV": 3000, "distance_Å": {"r²SCAN": 0.577, "LDA": 0.576, "PBE0": 0.576, "ωB97M-V": 0.576, "Hartree–Fock": 0.577, "ZBL": 0.617, "Kr–C": 0.578, "Molière": 0.629}, "formulas'_errors_in_%_of_r²SCAN's_distance": {"ZBL": 7.1, "Kr–C": 0.2, "Molière": 9.1}, "of_the_methods_but_Hartree–Fock": {"spread_in_%_of_r²SCAN's_distance": 0.1, "against_ZBL": "all stop the atoms closer together"}}]}, "momentum_transfer_cross_section": {"about": "The classical scattering integral of 1 − cos θ over the impact area, at that energy in the centre-of-mass frame, by our own quadrature. A calculated curve counts only where it's positive, so the pair's attraction is left out. The nuclear stopping is the energy that the moving atom loses to one at rest, integrated over the impact area, and so is that area times half its loss in a head-on collision. It's for the elements' mean masses, and leaves out electronic stopping.", "values": [{"energy_eV": 100, "area_Å²": {"r²SCAN": 4.92, "LDA": 4.86, "PBE0": 4.92, "ωB97M-V": 4.92, "ZBL": 6.63, "Kr–C": 5.22, "Molière": 5.54}, "formulas'_errors_in_%_of_r²SCAN's_area": {"ZBL": 34.6, "Kr–C": 6.0, "Molière": 12.4}, "nuclear_stopping": {"W on W": {"energy_in_the_laboratory_eV": 200, "eV_Å²": {"r²SCAN": 492.0, "ZBL": 663.0}}}}, {"energy_eV": 300, "area_Å²": {"r²SCAN": 3.43, "LDA": 3.41, "PBE0": 3.43, "ωB97M-V": 3.43, "ZBL": 4.28, "Kr–C": 3.56, "Molière": 3.9}, "formulas'_errors_in_%_of_r²SCAN's_area": {"ZBL": 25.0, "Kr–C": 3.8, "Molière": 13.6}, "nuclear_stopping": {"W on W": {"energy_in_the_laboratory_eV": 600, "eV_Å²": {"r²SCAN": 1030.0, "ZBL": 1290.0}}}}, {"energy_eV": 1000, "area_Å²": {"r²SCAN": 2.11, "LDA": 2.11, "PBE0": 2.11, "ωB97M-V": 2.11, "ZBL": 2.53, "Kr–C": 2.17, "Molière": 2.48}, "formulas'_errors_in_%_of_r²SCAN's_area": {"ZBL": 19.6, "Kr–C": 2.8, "Molière": 17.2}, "nuclear_stopping": {"W on W": {"energy_in_the_laboratory_eV": 2000, "eV_Å²": {"r²SCAN": 2110.0, "ZBL": 2530.0}}}}, {"energy_eV": 3000, "area_Å²": {"r²SCAN": 1.26, "LDA": 1.26, "PBE0": 1.26, "ωB97M-V": 1.26, "ZBL": 1.46, "Kr–C": 1.28, "Molière": 1.5}, "formulas'_errors_in_%_of_r²SCAN's_area": {"ZBL": 16.1, "Kr–C": 1.4, "Molière": 19.3}, "nuclear_stopping": {"W on W": {"energy_in_the_laboratory_eV": 6000, "eV_Å²": {"r²SCAN": 3780.0, "ZBL": 4390.0}}}}]}, "electronic_states": {"about": "In r²SCAN. The screening is the energy as a share of the bare nuclei's repulsion. The spin is the excess of electrons with one spin over those with the other, or 2S. Where S² is well over S(S + 1), the determinant mixes several spin states, and its spin needn't be the true ground state's. Other methods' spins are given where their lowest configuration's differs. A dipole is positive if the second atom's end is. The next configuration's energy is over the lowest's, and is given only where one that was run lies within 1 eV. It has to differ in its numbers of σ, π, δ or φ electrons, or of doubly filled orbitals.", "values": [{"distance_Å": 0.45, "screening": 0.0413, "electrons": "48 σ, 64 π, 28 δ, 8 φ", "spin": 0, "S²": 0.0, "highest_filled_level_eV": -3.13, "next_configuration_eV": 0.14, "starts_tried": 19}, {"distance_Å": 0.5, "screening": 0.0322, "electrons": "50 σ, 62 π, 28 δ, 8 φ", "spin": 2, "S²": 2.01, "highest_filled_level_eV": -3.02, "next_configuration_eV": 0.27, "starts_tried": 25}, {"distance_Å": 0.6, "screening": 0.0196, "electrons": "50 σ, 62 π, 28 δ, 8 φ", "spin": 2, "S²": 2.0, "highest_filled_level_eV": -2.43, "spin_in_other_methods": {"ωB97M-V": 0}, "next_configuration_eV": 0.14, "starts_tried": 17}, {"distance_Å": 0.7, "screening": 0.0123, "electrons": "50 σ, 62 π, 28 δ, 8 φ", "spin": 2, "S²": 2.0, "highest_filled_level_eV": -2.47, "spin_in_other_methods": {"PBE0": 0, "ωB97M-V": 0}, "next_configuration_eV": 0.09, "starts_tried": 18}, {"distance_Å": 0.8, "screening": 0.00789, "electrons": "52 σ, 60 π, 28 δ, 8 φ", "spin": 0, "S²": 0.95, "highest_filled_level_eV": -3.27, "next_configuration_eV": 0.22, "starts_tried": 14}, {"distance_Å": 0.9, "screening": 0.00512, "electrons": "52 σ, 60 π, 28 δ, 8 φ", "spin": 0, "S²": 0.75, "highest_filled_level_eV": -3.45, "next_configuration_eV": 0.18, "starts_tried": 10}, {"distance_Å": 1.0, "screening": 0.00334, "electrons": "52 σ, 60 π, 28 δ, 8 φ", "spin": 0, "S²": 0.65, "highest_filled_level_eV": -3.53, "next_configuration_eV": 0.28, "starts_tried": 8}, {"distance_Å": 1.1, "screening": 0.00217, "electrons": "52 σ, 60 π, 28 δ, 8 φ", "spin": 0, "S²": 0.63, "highest_filled_level_eV": -3.6, "next_configuration_eV": 0.31, "starts_tried": 10}, {"distance_Å": 1.2, "screening": 0.0014, "electrons": "52 σ, 60 π, 28 δ, 8 φ", "spin": 0, "S²": 0.61, "highest_filled_level_eV": -3.69, "next_configuration_eV": 0.33, "starts_tried": 20}, {"distance_Å": 1.3, "screening": 0.000869, "electrons": "52 σ, 60 π, 28 δ, 8 φ", "spin": 0, "S²": 0.58, "highest_filled_level_eV": -3.83, "next_configuration_eV": 0.37, "starts_tried": 20}, {"distance_Å": 1.4, "screening": 0.000512, "electrons": "52 σ, 60 π, 28 δ, 8 φ", "spin": 0, "S²": 0.49, "highest_filled_level_eV": -4.0, "next_configuration_eV": 0.46, "starts_tried": 16}, {"distance_Å": 1.5, "screening": 0.000274, "electrons": "52 σ, 60 π, 28 δ, 8 φ", "spin": 0, "S²": 0.35, "highest_filled_level_eV": -4.2, "next_configuration_eV": 0.62, "starts_tried": 24}, {"distance_Å": 1.6, "screening": 0.000118, "electrons": "52 σ, 60 π, 28 δ, 8 φ", "spin": 0, "S²": 0.15, "highest_filled_level_eV": -4.42, "next_configuration_eV": 0.84, "starts_tried": 24}, {"distance_Å": 1.8, "screening": -3.82e-05, "electrons": "52 σ, 60 π, 28 δ, 8 φ", "spin": 0, "S²": 0.0, "highest_filled_level_eV": -4.39, "starts_tried": 24}, {"distance_Å": 2.0, "screening": -8.9e-05, "electrons": "52 σ, 60 π, 28 δ, 8 φ", "spin": 0, "S²": 1.58, "highest_filled_level_eV": -4.11, "next_configuration_eV": 0.54, "starts_tried": 33}]}, "convergence_with_the_basis": [{"distance_Å": 0.6, "r²SCAN_eV": {"double_zeta": 2593.3, "triple_zeta": 2571.2, "quadruple_zeta": 2565.3}, "triple_over_quadruple_in_%": 0.2}, {"distance_Å": 1.0, "r²SCAN_eV": {"double_zeta": 268.9, "triple_zeta": 263.2, "quadruple_zeta": 259.8}, "triple_over_quadruple_in_%": 1.3}, {"distance_Å": 1.4, "r²SCAN_eV": {"double_zeta": 29.48, "triple_zeta": 28.86, "quadruple_zeta": 28.14}, "triple_over_quadruple_in_%": 2.6}, {"distance_Å": 1.6, "r²SCAN_eV": {"double_zeta": 6.186, "triple_zeta": 5.811, "quadruple_zeta": 5.569}, "triple_over_quadruple_in_%": 4.3}], "against_VASP": {"about": "How close VASP's PAW files can come. These are other runs than those above: r²SCAN without spin and with Fermi smearing of 0.3 eV, for the pair and its atoms, so that both codes treat spin and occupations alike. The values are free energies. VASP had its PBE-made files, a cubic box of 11 Å and the stated cutoff. Its error is against PySCF with all electrons, and includes those of its frozen cores, its overlapping spheres, its cutoff and its box, and that of PySCF's basis. The box's reached 3.5% in tests with Cs, at 3 eV. VASP's error is given as a percentage only where the all-electron repulsion is over 3 eV. A null is a run that didn't converge or finish, as VASP's may not where its spheres overlap far.", "values": [{"distance_Å": 1.2, "all_electrons_eV": 86.48, "VASP_eV": {"W at 400 eV": 12.54, "W_sv at 400 eV": 95.14, "W_sv_GW at 900 eV": 92.98}, "error_in_%": {"W at 400 eV": -85.5, "W_sv at 400 eV": 10.0, "W_sv_GW at 900 eV": 7.5}}, {"distance_Å": 1.3, "all_electrons_eV": 47.51, "VASP_eV": {"W at 400 eV": 2.704, "W_sv at 400 eV": 52.14, "W_sv_GW at 900 eV": 52.43}, "error_in_%": {"W at 400 eV": -94.3, "W_sv at 400 eV": 9.7, "W_sv_GW at 900 eV": 10.3}}, {"distance_Å": 1.4, "all_electrons_eV": 23.66, "VASP_eV": {"W at 400 eV": -3.454, "W_sv at 400 eV": 25.87, "W_sv_GW at 900 eV": 26.61}, "error_in_%": {"W at 400 eV": -114.6, "W_sv at 400 eV": 9.3, "W_sv_GW at 900 eV": 12.5}}, {"distance_Å": 1.5, "all_electrons_eV": 9.184, "VASP_eV": {"W at 400 eV": -7.026, "W_sv at 400 eV": 10.28, "W_sv_GW at 900 eV": 10.78}, "error_in_%": {"W at 400 eV": -176.5, "W_sv at 400 eV": 11.9, "W_sv_GW at 900 eV": 17.3}}, {"distance_Å": 1.6, "all_electrons_eV": 0.6, "VASP_eV": {"W at 400 eV": -8.938, "W_sv at 400 eV": 1.297, "W_sv_GW at 900 eV": 1.414}}, {"distance_Å": 1.8, "all_electrons_eV": -6.933, "VASP_eV": {"W at 400 eV": -10.09, "W_sv at 400 eV": -6.475, "W_sv_GW at 900 eV": -6.751}}, {"distance_Å": 2.0, "all_electrons_eV": -8.562, "VASP_eV": {"W at 400 eV": -9.565, "W_sv at 400 eV": -8.333, "W_sv_GW at 900 eV": -8.528}}, {"distance_Å": 2.2, "all_electrons_eV": -8.0, "VASP_eV": {"W at 400 eV": -8.282, "W_sv at 400 eV": -7.907, "W_sv_GW at 900 eV": -7.984}}, {"distance_Å": 2.4, "all_electrons_eV": -6.714, "VASP_eV": {"W at 400 eV": -6.752, "W_sv at 400 eV": -6.658, "W_sv_GW at 900 eV": -6.692}}]}, "notes_on_the_results": {"doubts": ["It has no MP2 or CCSD(T), since these atoms' levels have no common gap under which to freeze their cores and leave few enough electrons."]}, "run_times": ["a free atom's levels in PySCF, in r²SCAN and then Hartree–Fock, to choose its frozen core (1 atoms): 18 s on 16 vCPUs (AMD EPYC).", "all-electron runs of a free atom in PySCF: a search of its configurations in r²SCAN, and then LDA, PBE0, ωB97M-V, Hartree–Fock (1 atoms): 261 s on 16 vCPUs (AMD EPYC).", "all-electron runs of the pair at each distance in PySCF: a search of its configurations in r²SCAN, and then LDA, PBE0, ωB97M-V, Hartree–Fock (2 atoms): 16,154 s on 32 vCPUs (AMD EPYC).", "a search of the pair's configurations, in all-electron Hartree–Fock in PySCF (2 atoms): 5,709 s on 32 vCPUs (AMD EPYC).", "all-electron runs of a free atom in PySCF, from each high-spin filling of its s and d orbitals: r²SCAN, LDA, PBE0, ωB97M-V, Hartree–Fock (1 atoms): 156 s on 16 vCPUs (AMD EPYC).", "a wider search of the pair's configurations, in all-electron r²SCAN in PySCF (2 atoms): 2,065 s on 32 vCPUs (AMD EPYC).", "all-electron r²SCAN single points without spin in PySCF, of the pair and its atoms (2 atoms): 569 s on 16 vCPUs (AMD EPYC)."]}